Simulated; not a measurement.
{"series": "ZrCpCl2* → ZrCpCl* + Cl* (Cp is cyclopentadienyl, C5H5), on the clean faces of conductors", "what_changes": "the face", "about": "These values are gathered from the members' own records, and the series may have further members that aren't given here. A pair of members is compared in the methods that have both. The methods disagree on it if two put it in opposite orders, each by more than any stated margin, and it's otherwise too close to tell if one is within that margin. Signs are counted likewise. A percentage is null where the mean size is within the margin. Agreement between methods doesn't show that they're right.", "quantities": [{"quantity": "the reaction's energy, in eV", "methods_and_checks": ["Plane-wave PAW DFT. rev-vdW-DF2 made the structures and vibrations, from starts that learned potentials proposed, and r²SCAN+rVV10, optB88-vdW and RPBE are single points on those structures. optB88-vdW is close kin to rev-vdW-DF2, so their agreement shows little, and RPBE has no dispersion, so it binds large fragments too weakly. A star marks what is adsorbed. Each fragment is alone in its cell on a clean face, where a film that grows is crowded and rough. Energies are electronic, with no zero-point energy unless they say so. Against 9 binding energies of H, O and small molecules on Ru, Rh and Ir, derived from measurements, the mean absolute error was 0.33 eV (29% of the mean size) in rev-vdW-DF2, 0.49 (43%) in r²SCAN+rVV10, 0.33 (29%) in optB88-vdW and 0.29 (25%) in RPBE. In rev-vdW-DF2, all of them were too strong. RPBE's error is mostly that of NH₃ and two alkanes, which it binds too weakly or not at all. In rev-vdW-DF2, 7 differences between them of over 0.2 eV (0.61 on average) were 25% off, and 100% had the right sign. So rev-vdW-DF2 missed our pass mark (0.2 eV and 25%, with differences under 50% off and 85% right in sign). Trends between faces are barely tested. No measured case had a halogen, a precursor or a large ligand, or was on Mo or a compound. In all 26 whole reactions that were checked against tabulated enthalpies (of metal halides, carbonyls and RuO₄), all four methods put the way from the gaseous precursor to the film too far uphill, by a mean 1.6 to 1.9 eV a molecule (47% to 57% of the mean size). Their spread doesn't show this error, and how it's shared among the steps is unknown."], "members": [{"member": "D0₂₃-ZrAl₃(110)", "rev-vdW-DF2": -0.2, "r²SCAN+rVV10": -0.21, "optB88-vdW": -0.17, "RPBE": -0.31}, {"member": "ZrSi₂(021)", "rev-vdW-DF2": 0.08, "r²SCAN+rVV10": 0.02, "optB88-vdW": 0.16, "RPBE": 0.0}], "agreement": {"margin": 0.05, "all methods but RPBE": {"on_each_member's_sign": {"agree": 1, "disagree": 0, "too_close_to_tell": 1}, "on_each_pair's_order": {"agree": 1, "disagree": 0}}, "all methods": {"on_each_member's_sign": {"agree": 1, "disagree": 0, "too_close_to_tell": 1}, "on_each_pair's_order": {"agree": 1, "disagree": 0}}, "r²SCAN+rVV10 against rev-vdW-DF2": {"on_each_member's_sign": {"agree": 1, "disagree": 0, "too_close_to_tell": 1}, "on_each_pair's_order": {"agree": 1, "disagree": 0}, "mean_difference": -0.035, "mean_absolute_difference_as_percent_of_the_mean_size": 25.0, "mean_absolute_difference_in_changes_between_members_as_percent_of_their_mean_size": 17.9}, "optB88-vdW against rev-vdW-DF2": {"on_each_member's_sign": {"agree": 2, "disagree": 0}, "on_each_pair's_order": {"agree": 1, "disagree": 0}, "mean_difference": 0.055, "mean_absolute_difference_as_percent_of_the_mean_size": 39.3, "mean_absolute_difference_in_changes_between_members_as_percent_of_their_mean_size": 17.9}, "RPBE against rev-vdW-DF2": {"on_each_member's_sign": {"agree": 1, "disagree": 0, "too_close_to_tell": 1}, "on_each_pair's_order": {"agree": 1, "disagree": 0}, "mean_difference": -0.095, "mean_absolute_difference_as_percent_of_the_mean_size": 67.9, "mean_absolute_difference_in_changes_between_members_as_percent_of_their_mean_size": 10.7}}}, {"quantity": "the barrier, as the rise from the reactants to the highest of them, the top and the products, in eV", "methods_and_checks": ["Plane-wave PAW DFT. rev-vdW-DF2 made the structures and vibrations, from starts that learned potentials proposed, and r²SCAN+rVV10, optB88-vdW and RPBE are single points on those structures. optB88-vdW is close kin to rev-vdW-DF2, so their agreement shows little, and RPBE has no dispersion, so it binds large fragments too weakly. A star marks what is adsorbed. Each fragment is alone in its cell on a clean face, where a film that grows is crowded and rough. Energies are electronic, with no zero-point energy unless they say so. Against 15 barriers of small molecules on Ru, Rh, Ir and NiAl, derived from measurements (three are those of functionals that match molecular beams, one of them RPBE), the mean absolute error was 0.41 eV (46% of the mean size) in rev-vdW-DF2, 0.50 (55%) in r²SCAN+rVV10, 0.35 (39%) in optB88-vdW and 0.16 (18%) in RPBE. On average rev-vdW-DF2 put the 7 from the gas 0.56 eV (77%) too low, the 5 splittings on the surface 0.29 eV (31%) too low and the 3 recombinations 0.28 eV (22%) too high. In rev-vdW-DF2, 29 differences between them of over 0.2 eV (0.87 on average) were 58% off, and 86% had the right sign. So rev-vdW-DF2 missed our pass mark (0.2 eV and 25%, with differences under 50% off and 85% right in sign). RPBE met it. Trends between faces are barely tested. No measured case had a halogen, a precursor or a large ligand, or was on Mo or a silicide. In all 26 whole reactions that were checked against tabulated enthalpies (of metal halides, carbonyls and RuO₄), all four methods put the way from the gaseous precursor to the film too far uphill, by a mean 1.6 to 1.9 eV a molecule (47% to 57% of the mean size). Their spread doesn't show this error, and how it's shared among the steps is unknown."], "members": [{"member": "D0₂₃-ZrAl₃(110)", "rev-vdW-DF2": 0.39, "r²SCAN+rVV10": 0.45, "optB88-vdW": 0.39, "RPBE": 0.36}, {"member": "ZrSi₂(021)", "rev-vdW-DF2": 0.78, "r²SCAN+rVV10": 0.9, "optB88-vdW": 0.81, "RPBE": 0.8}], "agreement": {"margin": 0.05, "all methods but RPBE": {"on_each_member's_sign": {"agree": 2, "disagree": 0}, "on_each_pair's_order": {"agree": 1, "disagree": 0}}, "all methods": {"on_each_member's_sign": {"agree": 2, "disagree": 0}, "on_each_pair's_order": {"agree": 1, "disagree": 0}}, "r²SCAN+rVV10 against rev-vdW-DF2": {"on_each_member's_sign": {"agree": 2, "disagree": 0}, "on_each_pair's_order": {"agree": 1, "disagree": 0}, "mean_difference": 0.09, "mean_absolute_difference_as_percent_of_the_mean_size": 15.4, "mean_absolute_difference_in_changes_between_members_as_percent_of_their_mean_size": 15.4}, "optB88-vdW against rev-vdW-DF2": {"on_each_member's_sign": {"agree": 2, "disagree": 0}, "on_each_pair's_order": {"agree": 1, "disagree": 0}, "mean_difference": 0.015, "mean_absolute_difference_as_percent_of_the_mean_size": 2.6, "mean_absolute_difference_in_changes_between_members_as_percent_of_their_mean_size": 7.7}, "RPBE against rev-vdW-DF2": {"on_each_member's_sign": {"agree": 2, "disagree": 0}, "on_each_pair's_order": {"agree": 1, "disagree": 0}, "mean_difference": -0.005, "mean_absolute_difference_as_percent_of_the_mean_size": 4.3, "mean_absolute_difference_in_changes_between_members_as_percent_of_their_mean_size": 12.8}}}]}